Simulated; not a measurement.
{"formula": "Ca2Ni7ZnAs3", "space_group": "I-4m2", "property": "plasma frequency and Fermi velocity", "method": {"name": "r²SCAN", "program": "The DFT code and BoltzTraP2 26.3.1", "known_error": "In our tests on 28 metals, its plasma frequencies missed the measured ones by 13% in the median and were mostly too high, most of all in the magnets Fe and FeSn, at 1.7 and 2.6 times the measured."}, "notes": ["BoltzTraP2 interpolated the bands from 684 irreducible k-points. The sums over the Fermi surface are at 300 K, without spin–orbit coupling. The plasma frequency is Drude's, unscreened. All electrons are taken to have one mean free path λ, which isn't calculated. Correlations that make electrons heavier are left out.", "These are the figures of the magnetic order that is given, and can change much with that order."], "caution": "The crystal's structure or ground state is in some doubt; see the notes after the results.", "values": {"plasma_frequency_eV": 2.9, "rms_fermi_velocity_1e5_m_per_s": 2.92, "resistivity_times_mean_free_path_1e-16_ohm_m2": 18.7, "lowest_plasma_frequency_eV": 1.0, "highest_plasma_frequency_eV": 3.49, "resistivity_times_mean_free_path_along_best_axis_1e-16_ohm_m2": 13.0, "resistivity_times_mean_free_path_along_worst_axis_1e-16_ohm_m2": 140, "spin_polarisation_of_current_percent": 24}, "structure": {"cell": {"a": 3.982, "c": 24.34}, "sites": [["Ca", "4e", 0, 0, 0.3421], ["Ni", "2a", 0, 0, 0], ["Ni", "4e", 0, 0, 0.2064], ["Ni", "4f", 0, 0.5, 0.059], ["Ni", "4f", 0, 0.5, 0.5595], ["Zn", "2b", 0, 0, 0.5], ["As", "2c", 0, 0.5, 0.25], ["As", "4e", 0, 0, 0.1119]], "relaxed_in": "r²SCAN", "starting_structure": "a calculated one, made by putting other elements into a structure from the Materials Project or the Crystallography Open Database and relaxing it with the learned potential PET-OMat"}, "ground_state": {"method": "r²SCAN", "program": "dft", "energy_above_hull_meV_per_atom": 28, "magnetic_order": "ferromagnetic", "kind_of_order_is_decided_in_this_method": false}, "notes_on_the_results": {"notes": ["The plasma frequency is 3.49 eV in the ab plane and 1.00 along c, with a root mean square of 2.90.", "The resistivity times λ is 13.0 × 10⁻¹⁶ Ω m² in the ab plane and 140 along c, with a harmonic mean of 18.7.", "The mean plasma frequency is 2.29 eV for the majority spin and 1.79 eV for the minority spin, which add in squares. In these sums the two spins have 0.23 and 0.33 states per eV and atom, with root-mean-square velocities of 3.62 and 2.33 × 10⁵ m/s. With one relaxation time, the current's spin polarisation is 24%, in favour of the majority spin.", "The remaining notes are on the crystal's structure and ground state.", "The magnetic order is undecided, since the lowest states are too close to rank with confidence. DFT often gives a metal weak moments that the real one lacks, so this one's may not be real."]}, "run_times": {"this_property": ["r²SCAN single point with band energies, 8 runs (13 atoms, 484 k-points, spin-polarised): from 51 s (bands at 51 k-points) to 1.8 min (bands at 320 k-points) on 16 vCPUs, summing to 11 min.", "BoltzTraP2, band interpolation and Boltzmann transport, 4 runs (13 atoms): from 6 s (23 bands, 51 irreducible k-points) to 11 s (23 bands, 684 irreducible k-points) on 4 vCPUs, summing to 30 s.", "Together these used 2.9 vCPU-hours."]}}